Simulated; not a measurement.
{"formula": "Mg2Al4Si5O18", "space_group": "Cccm", "property": "point defect", "of": {"defect": "Mg vacancy"}, "method": {"name": "HSE06 supercell at one k-point, with the atoms held where r²SCAN left them after a search in PBEsol, and corrected for its size", "program": "VASP 6.6.1, with our DFT code for the band gap and the permittivities, and pydefect 0.10.1 for the correction", "known_error": "This sort of defect wasn't checked systematically, but donors' levels deeper than 0.1 eV were 0.3 eV from measured ones on average, and anion vacancies' 0.5 eV; it binds localised holes less deeply than our study in r²SCAN, by up to 2 eV in the widest gaps."}, "notes": ["Charges from +2 to −2 were calculated, in a supercell of 116 atoms whose images lie 9.7 Å apart. There, at one mean-value k-point, away from Γ, VASP relaxed 39 defect structures with PBEsol, and then, with r²SCAN, the best at each charge that the defect held. A relaxation stops, often at its first step in the second functional, once it is predicted to gain under 4 meV more in the first or 8 meV in the second, and that gain is counted. One that runs out of steps may have up to 50 meV left. The size correction (after Kumagai and Oba) uses a static permittivity of 4.4 to 5.0 by axis.", "The remaining notes are on the crystal's structure and ground state.", "The gap in r²SCAN is typically 20 to 30% too narrow, by our tests."], "caution": "Some of these results are doubtful; see the notes after them.", "structure": {"cell": {"a": 9.721, "b": 17.09, "c": 9.37}, "sites": [["Mg", "8h", 0, 0.1624, 0.25], ["Al", "8k", 0.25, 0.25, 0.25], ["Al", "8l", 0.1916, 0.0508, 0], ["Si", "4a", 0, 0, 0.25], ["Si", "8l", 0.0781, 0.3071, 0], ["Si", "8l", 0.2381, 0.6355, 0], ["O", "8l", 0.0797, 0.6648, 0], ["O", "8l", 0.1851, 0.3774, 0], ["O", "8l", 0.2499, 0.5435, 0], ["O", "16m", 0.0836, 0.0625, 0.1511], ["O", "16m", 0.1028, 0.2524, 0.1413], ["O", "16m", 0.189, 0.1737, 0.3584]], "relaxed_in": "r²SCAN", "starting_structure": "a calculated one from the Materials Project"}, "values": {"host_band_gap_eV": 6.72, "stable_charges": [0, -1, -2], "further_charges_may_be_stable": true, "transition_levels": [{"charges": "0/-1", "above_valence_band_eV": null, "below_conduction_band_eV": null}, {"charges": "-1/-2", "above_valence_band_eV": 1.89, "below_conduction_band_eV": 4.84}]}, "ground_state": {"method": "r²SCAN", "program": "our DFT code", "energy_above_hull_meV_per_atom": 0, "magnetic_order": "none"}, "notes_on_the_results": {"notes": ["VASP then ran HSE06 on two of the defect's structures and on the perfect cell, with the atoms held. Those are the states that were stable in r²SCAN or might become so, and the hybrid hasn't tested any other charge. The valence-band top is the perfect cell's highest level, moved by r²SCAN's step from its k-point to the true top, and the gap of 6.7 eV is HSE06's by our DFT code.", "As the Fermi level rises through the gap, the defect's charge goes from 0 to −1, then −2. (0/−1) isn't settled: at a charge of 0, a further hole may well be held like the one before it, but this method can't show by how much. (−1/−2) lies 1.89 eV above the valence-band top and 4.84 eV below the conduction-band bottom. It isn't known whether the defect can turn positive.", "Counting from the valence-band top, the study from r²SCAN's energies, in the same gap, has (0/−1) not settled; (−1/−2) at 3.08 eV. That study's energy at a charge of −1 isn't plain r²SCAN's, whose self-interaction tends to spread a carrier. The trapped hole's energy is taken from its orbital, as calculated in the same structure without that carrier.", "At a charge of −2, its 6 nearest O (at first 2.10 Å away) move about 0.2 Å outwards. At a charge of −1, with one unpaired electron and 64% of the atoms' spin on one O, its 6 nearest O (at first 2.10 Å away) move by 0.1 to 0.4 Å outwards.", "With self-interaction taken out, the study in r²SCAN traps a hole 3.08 eV from the valence-band top, at a charge of −1. Methods can differ by half an eV or more on such a carrier, even on one structure.", "At a charge of +2 at least one starting structure didn't settle, or rearranged the whole cell, and is left out. At a charge of 0 or above, the vacancy's holes can bond the anions around it in many ways. So further starting structures brought those anions together, or moved one towards the empty site. The most promising new structures, if any, were also relaxed in r²SCAN, and count where it finds them clearly lower. A still lower one isn't ruled out.", "HSE06 often makes so wide a gap too narrow, by a few tenths of an eV or, in the widest, by over 2 eV, so levels may lie further from one edge or both than is given, and one just inside the true gap may be missed.", "The remaining notes are on the crystal's structure and ground state.", "Learned potentials relaxed some other structures of this formula and put them higher, and DFT didn't calculate them, so one may still be lower."]}, "run_times": {"this_property": ["Our DFT code, r²SCAN single point (58 atoms, 16 k-points): 33 s on 4 vCPUs (AMD EPYC).", "Our DFT code, HSE06 single point with band energies (58 atoms, 8 k-points, bands at 1 k-point): 2.2 min on 32 vCPUs (AMD EPYC).", "Our DFT code, r²SCAN single point with band energies (58 atoms, 3×3×3 k-mesh, bands at 4 k-points): 15 s on 16 vCPUs (AMD EPYC).", "Our DFT code, r²SCAN DFPT Γ-point phonons, permittivity and Born charges with their ground state (58 atoms, 16 k-points, further k-points of its own for the field's response): 4.8 min on 16 vCPUs (AMD EPYC).", "pydefect, finite-size charge corrections, 38 runs: 2 to 4 s each on 4 vCPUs, summing to 1.7 min.", "Its runs, timed or not, include those on the perfect crystal, and the semilocal search for the defect's structures."]}}